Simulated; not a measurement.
{"formula": "LaHBrCl", "space_group": "R3m", "property": "Bader charges", "method": {"name": "r²SCAN+rVV10, with Bader's analysis of the density", "program": "our DFT code", "known_error": "In our tests on over 100 crystals, our DFT code's and VASP's mean charges of an element differed by 0.01 e in the median, and by about 0.3 e at most, in perchlorates, where our DFT code's match a calculation with all the electrons."}, "notes": ["A Bader charge is not an oxidation state: in a salt it's usually smaller, and in an alloy it also counts how the atoms share the space.", "Our own script averages the atoms' charges, and gives any maximum of the density on a bond between two like atoms of a non-metal or metalloid to those atoms.", "The remaining notes are on the crystal's structure and ground state.", "The gap of a halide in r²SCAN+rVV10 is typically 25 to 35% too narrow, by our tests."], "values": {"mean_charges_e": {"La": 1.97, "H": -0.6, "Br": -0.66, "Cl": -0.71}, "mean_basin_volumes_Å3": {"La": 19.9, "H": 8.4, "Br": 36.0, "Cl": 31.0}}, "structure": {"cell": {"a": 4.068, "c": 20.093}, "sites": [["La", "3a", 0, 0, 0], ["H", "3a", 0, 0, 0.3344], ["Br", "3a", 0, 0, 0.7649], ["Cl", "3a", 0, 0, 0.5798]], "relaxed_in": "r²SCAN+rVV10", "starting_structure": "a calculated one from the Alexandria database"}, "ground_state": {"method": "r²SCAN+rVV10", "program": "our DFT code", "energy_above_hull_meV_per_atom": 0, "magnetic_order": "none"}, "run_times": {"this_property": ["Our DFT code, r²SCAN+rVV10 single point with Bader charges (4 atoms, 500 k-points): 12 s on 4 vCPUs (Intel Xeon)."]}}